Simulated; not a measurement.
{"formula": "Cd(OH)Br", "space_group": "P6_3mc", "property": "effective masses", "method": {"name": "r²SCAN+rVV10 without spin–orbit coupling or phonons, as the bare bands' conductivity masses, averaged over each edge's carriers at 300 K", "program": "The DFT code and BoltzTraP2 26.3.1", "known_error": "In our tests against HSE06 with spin–orbit coupling, r²SCAN's mean masses were 8% off for the electrons of 12 semiconductors and 13% off for the holes of nine, which were mostly too light."}, "notes": ["A carrier's mass is the harmonic mean over directions.", "The distance to the next band is the least at one k-point, among the states within 0.1 eV of the edge.", "The remaining notes are on the crystal's structure and ground state.", "The gap of an oxide of Zn, Cd, In or tetravalent Sn in r²SCAN+rVV10 is often half the real one."], "values": {"electron_mass_mₑ": 0.28, "electron_masses_by_direction_mₑ": {"in the ab plane": 0.29, "along c": 0.25}, "electron_density_of_states_mass_mₑ": 0.27, "effective_density_of_conduction_states_at_300_K_per_cm3": 3.6e+18, "conduction_bottom_at": "Γ", "distance_to_the_next_conduction_band_eV": 2.28, "hole_mass_mₑ": 2.6, "hole_masses_by_direction_mₑ": {"in the ab plane": 1.8, "along c": 24}, "hole_density_of_states_mass_mₑ": 6.8, "effective_density_of_valence_states_at_300_K_per_cm3": 4.4e+20, "valence_top_at": "Γ", "distance_to_the_next_valence_band_eV": 0.0}, "structure": {"cell": {"a": 3.753, "c": 10.493}, "sites": [["Cd", "2b", "1/3", "2/3", 0], ["O", "2a", 0, 0, 0.0702], ["H", "2a", 0, 0, 0.1627], ["Br", "2b", "1/3", "2/3", 0.324]], "relaxed_in": "r²SCAN+rVV10", "starting_structure": "a calculated one, made by putting other elements into a structure from the Materials Project or the Crystallography Open Database and relaxing it with the learned potential PET-OMat"}, "ground_state": {"method": "r²SCAN+rVV10", "program": "dft", "energy_above_hull_meV_per_atom": 17, "magnetic_order": "none"}, "notes_on_the_results": {"notes": ["Two bands meet at the valence top, to within 5 meV.", "The remaining notes are on the crystal's structure and ground state.", "The crystal lies 17 meV per atom above another structure of this formula, one from our own calculations in space group P2_1/c."]}, "run_times": {"this_property": ["r²SCAN+rVV10 single point with band energies, 4 runs (8 atoms, 108 k-points): from 9 s (bands at 20 k-points) to 16 s (bands at 126 k-points) on 4 vCPUs (Intel Xeon), summing to 51 s.", "r²SCAN+rVV10 single point with band energies, 2 runs (8 atoms, 108 k-points, bands at 320 k-points): 11 to 15 s each on 16 vCPUs (Intel Xeon).", "BoltzTraP2, band interpolation and Boltzmann transport (8 atoms, 5 bands, 296 irreducible k-points): 28 s on 4 vCPUs (AMD EPYC).", "Together these used 12 vCPU-minutes."]}}